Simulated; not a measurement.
{"formula": "Rb2PuO2Cl4", "space_group": "C2/m", "property": "magnetic ordering temperature, exchange couplings and magnons", "method": {"name": "r²SCAN+U (U = 1 eV on Pu) fit to collinear orders' energies, with a classical Monte Carlo", "program": "The DFT code and UppASD 6.0.2", "known_error": "Our tests had too few crystals with such spins to give its error."}, "notes": ["These values belong to the calculated collinear order, which may well not be the real one, and another order would have others.", "The couplings are from the energies of collinear orders, with the relaxed crystal held. 16 runs were made, in cells of up to 36 atoms. The k-meshes have 12 to 24 points.", "The Curie–Weiss temperature is much rougher than an ordering temperature, and can have the wrong sign where couplings compete.", "With the same couplings, quantum spins S would have mean-field and Curie–Weiss temperatures (S + 1)/S times as large as these classical ones.", "With a U the couplings and magnons may still be too strong. Classical spins order too low, which can hide that in the temperature.", "The remaining notes are on the crystal's structure and ground state.", "r²SCAN+U can choose the wrong magnetic order, or give one to a crystal that really has none."], "caution": "Some of these results are doubtful; see the notes after them.", "structure": {"cell": {"a": 11.521, "b": 7.61, "c": 5.606, "beta": 94.4}, "sites": [["Rb", "4i", 0.3457, 0, 0.711], ["Pu", "2a", 0, 0, 0], ["O", "4i", 0.1102, 0, 0.2288], ["Cl", "8j", 0.1095, 0.2564, 0.7769]], "relaxed_in": "r²SCAN+U (U = 1 eV on Pu)", "starting_structure": "a measured one from the Crystallography Open Database"}, "values": {"curie_temperature_K": null}, "ground_state": {"method": "r²SCAN+U", "program": "dft", "energy_above_hull_meV_per_atom": 0, "magnetic_order": "ferromagnetic", "kind_of_order_is_decided_in_this_method": false}, "notes_on_the_results": {"notes": ["Because of the f moments of Pu, none of the figures below is given as a value.", "They are fitted to E = −Σ J e·e over pairs of unit vectors, so a positive J favours parallel spins. There are 5 couplings, out to 9.2 Å, which take in those of longer bonds. Of the couplings, 1 is too small to tell from none, and taken as none. The fit misses the energies by 0.00 meV per spin, where those energies span 0.06 meV per spin. The spins are Pu 2.0 μB, by the orders' net moments. Spin–orbit coupling is left out, and the functional describes the f moments of Pu badly, so what follows may be far from the truth. One of the orders lies 0.06 meV per spin below the calculated order.", "The chief couplings in meV, each with the first atom's number of such neighbours: Pu–Pu −0.02 (2 at 5.61 Å), −0.01 (4 at 6.90 Å), 0.00 (2 at 7.61 Å), 0.00 (4 at 9.17 Å).", "All of one atom's couplings add up to: Pu −0.05 meV.", "Cooled in UppASD, the model ends in another collinear order, 0.06 meV per spin below this order. In that state the Pu–Pu pairs at 5.61 Å that are parallel in this order have a mean cosine of −1.00, and the Pu–Pu pairs at 6.90 Å that are parallel in this order have a mean cosine of −1.00.", "In a classical Monte Carlo (UppASD) the cooled state orders at 0.20 K, against 0.27 K in mean field. That state isn't the collinear order that was calculated. The Curie–Weiss temperature is −0.21 K.", "The remaining notes are on the crystal's structure and ground state.", "The ground state's moments on plutonium are the spins alone, without the orbital moments that spin–orbit coupling brings. The real moments on plutonium, and their order, may be quite different, or they may vanish.", "The magnetic order is undecided, since the lowest states are too close to rank with confidence.", "The gap depends on the order: in r²SCAN+U and on the same k-points, another state, with opposed spins and no net moment, has a gap that is 0.08 eV wider."]}, "run_times": {"this_property": ["r²SCAN+U single point, 6 runs (18 atoms, spin-polarised): from 41 s to 77 s (both of those: 24 k-points) on 4 vCPUs (AMD EPYC), summing to 5.5 min.", "r²SCAN+U single point, 10 runs (spin-polarised): from 16 s (18 atoms, 24 k-points) to 73 s (36 atoms, 12 k-points) on 16 vCPUs (AMD EPYC), summing to 7.0 min.", "UppASD, classical Heisenberg Monte Carlo temperature scan with the model's ground state (1 spin and 6 couplings per cell, supercells of some thousands of spins): 21 s on 16 vCPUs (Intel Xeon).", "Together these used 2.3 vCPU-hours."]}}